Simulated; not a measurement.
{"formula": "CrZrSnO6", "space_group": "P4_2nm", "property": "altermagnetism and spin splitting", "method": {"name": "r²SCAN+U (U = 1 eV on Cr)", "program": "dft", "known_error": "Its classing of a given order agreed with a second analysis for all 137 antiferromagnets in our tests, so it is as sure as the calculated order and structure."}, "notes": ["The values leave out spin–orbit coupling.", "The remaining notes are on the crystal's structure and ground state.", "r²SCAN+U can choose the wrong magnetic order, or give one to a crystal that really has none."], "structure": {"cell": {"a": 4.687, "c": 9.4}, "sites": [["Cr", "2a", 0, 0, 0], ["Zr", "2a", 0, 0, 0.3301], ["Sn", "2a", 0, 0, 0.6668], ["O", "4c", 0.1878, 0.1878, 0.8427], ["O", "4c", 0.1925, 0.1925, 0.1573], ["O", "4c", 0.2126, 0.2126, 0.5017]], "relaxed_in": "r²SCAN+U (U = 1 eV on Cr)", "starting_structure": "a calculated one from the Alexandria database"}, "values": {"is_altermagnet": false, "largest_spin_moment_within_a_sphere_μB": 1.76, "best_other_order_less_best_altermagnet_meV_per_magnetic_atom": -3.5}, "ground_state": {"method": "r²SCAN+U", "program": "dft", "energy_above_hull_meV_per_atom": 109, "magnetic_order": "antiferromagnetic"}, "notes_on_the_results": {"notes": ["In the calculated order, spins are opposed in all of the Cr–Cr pairs at 4.69 Å and in half at 5.75 Å. The real crystal's pattern can be another.", "It isn't an altermagnet, since a translation takes one spin's atoms to the other's, which makes the two spins' bands the same at every k-point. Of the orders that were searched, the best altermagnet lies 3.5 meV per Cr higher. That compares the best order of each sort on the structure and k-points of the search's rougher runs, and so leaves out what each gains by relaxing.", "The remaining notes are on the crystal's structure and ground state.", "In our tests on oxides of tetravalent or pentavalent Cr, so narrow a gap in r²SCAN with a U was typically a quarter of HSE06's. So it may be several times too narrow, though the only one that we could set against measurement was too wide."]}}